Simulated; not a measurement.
{"formula": "V2CrRu", "space_group": "P4/mmm", "property": "electric field gradients and quadrupole couplings", "method": {"name": "r²SCAN", "program": "dft", "known_error": "In our tests on 74 crystals, none a known magnet or with a U, 83 quadrupole couplings lay typically 10% from the measured ones, but small ones can be far off, and in four salts with nearly degenerate d orbitals Fe's Mössbauer splittings were mostly 1.6 to 3 times too large."}, "notes": ["The gradients are for atoms at rest. Vzz is the tensor's principal value of largest size. A coupling is the size of eQVzz/h, for the isotope's tabulated quadrupole moment Q (Stone, IAEA, INDC(NDS)-0833, 2021).", "The gradients are those of the magnetic state, whose order, uneven filling of the orbitals or slight distortion can give a site a gradient or an asymmetry that the structure's symmetry forbids. Where it makes a site's atoms differ, the largest is given. An NQR line leaves out the hyperfine field of that order, which would split it.", "The remaining notes are on the crystal's structure and ground state.", "r²SCAN puts the magnetic metals Cr, Fe and Co too low in energy beside many of their compounds, so one that has been made can seem unstable, most of all where that element is among its competing phases.", "r²SCAN can give a metal moments that are too large, or that the real one lacks, and can choose the wrong order."], "caution": "Some of these results are doubtful; see the notes after them.", "structure": {"cell": {"a": 4.203, "c": 2.969}, "sites": [["V", "2e", 0, 0.5, 0.5], ["Cr", "1a", 0, 0, 0], ["Ru", "1c", 0.5, 0.5, 0]], "relaxed_in": "r²SCAN", "starting_structure": "a calculated one from the Open Quantum Materials Database"}, "values": {"sites": {"V": {"Vzz_1e21_V_per_m2": 0.18, "asymmetry": 0.17, "Vzz_axis": "at right angles to c", "isotope": "51V", "quadrupole_coupling_size_MHz": 0.23, "highest_NQR_line_MHz": 0.049}, "Cr": {"Vzz_1e21_V_per_m2": -1.59, "asymmetry": 0.0, "isotope": "53Cr", "quadrupole_coupling_size_MHz": 5.77, "highest_NQR_line_MHz": 2.88}, "Ru": {"Vzz_1e21_V_per_m2": 4.15, "asymmetry": 0.0, "isotope": "101Ru", "quadrupole_coupling_size_MHz": 46.2, "highest_NQR_line_MHz": 13.8}}}, "ground_state": {"method": "r²SCAN", "program": "dft", "energy_above_hull_meV_per_atom": 19, "magnetic_order": "ferrimagnetic"}, "notes_on_the_results": {"notes": ["At V, a coarser mesh of k-points changes the gradient by 7%.", "By Löwdin's projections, V's d orbitals hold 3.86 electrons, and dxy + dx²−y² − (dxz + dyz)/2 − dz² is +0.15, with z along the axis of Vzz. These counts move charge from anions to cations, so they compare only between sites with like neighbours, and to about 0.03 electron. A positive imbalance makes Vzz more positive, but uneven p orbitals, which aren't counted, often outweigh it.", "At Cr and Ru, a coarser mesh of k-points may change the gradient by up to a quarter, or by 0.04 × 10²¹ V/m² where it is small."]}, "run_times": {"this_property": ["r²SCAN single point with electric field gradients, 2 runs (4 atoms, spin-polarised): 50 s (7,448 k-points) and 1.7 min (18,772 k-points) on 16 vCPUs (Intel Xeon).", "r²SCAN single point (4 atoms, 3,872 k-points, spin-polarised): 2.0 min on 4 vCPUs (Intel Xeon).", "Together these used 48 vCPU-minutes."]}}